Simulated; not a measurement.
{"step": "CH3O* → HCHO* + H*", "face": "θ-CuAl₂(101)", "about": "Part of a network of reactions for the thermal atomic layer deposition of CuAl2 on itself. The slab was cut from the crystal at rev-vdW-DF2's lattice (a = 6.044, c = 4.870 Å), and is 6.3 Å thick, with its lowest 42% of atoms held and Al and Cu outermost. In rev-vdW-DF2 its surface energy is 20% above that of the lowest face that was tried, (001), at chemical potentials midway between those of the film's equilibria with its two neighbouring solids. In rev-vdW-DF2's tests of this slab with Cl, CO and an adatom, a finer k-mesh than the energies' moved an energy of adsorption by up to 0.03 eV (2.5%), a wider cell (where the site was the same) by 0.01 eV (1.1%), and more held layers by 0.11 eV (10.4%), where the percentages are of those energies' mean size. By rev-vdW-DF2's static energies this ending would take up more Al even at the film's Al-poor limit, so a lone fragment here binds to a face that would probably be partly covered. The film is taken to be this form of the crystal, though it may grow in another, or be amorphous.", "method": "Plane-wave PAW DFT in our DFT code. rev-vdW-DF2 made the structures and vibrations, from starts that learned potentials proposed, and r²SCAN+rVV10, optB88-vdW and RPBE are single points on those structures. optB88-vdW is close kin to rev-vdW-DF2, so their agreement shows little, and RPBE has no dispersion, so it binds large fragments too weakly. A star marks what is adsorbed. Each fragment is alone in its cell on a clean face, where a film that grows is crowded and rough. Energies are electronic, with no zero-point energy unless they say so. The slab is Al48Cu24, with its lowest 30 atoms held, in a cell of 1.41 nm² by 22.5 Å, with a dipole correction. Its k-mesh is 2×2 shifted for structures and 3×3 shifted for energies, which are extrapolated from a Gaussian smearing of 0.2 eV. Each energy had a search for lower electronic states. rev-vdW-DF2's also tested for a magnet, and the other methods have spin only where it found one. Wavenumbers are with the slab held still, so by the reduced mass the stretch of a bond to one of its atoms is too low, by up to about half where that atom is much the lighter. Reactants and products are each at their lowest found, and apart, from runs that aren't among those timed here. Atoms count as bonded within 1.22 times the sum of their covalent radii plus 0.1 Å, and hollows of different stacking aren't told apart.", "search": "The learned potential PET-MAD began 18 scans and 40 guesses with the bonds half made, and refined the lowest, which it also tried at 24 other places. Another learned potential climbed from 32 copies of the lowest tops. DFT tried 4 of the lowest paths, and a lower one may exist. Moves between sites and conformers are taken to be faster than the step. One calculator jumped between all these structures, which is the likely cause of any warning on its trajectory's energy.", "known_errors": ["Against 15 barriers of small molecules on Ru, Rh, Ir and NiAl, derived from measurements (three are those of functionals that match molecular beams, one of them RPBE), the mean absolute error was 0.41 eV (46% of the mean size) in rev-vdW-DF2, 0.50 (55%) in r²SCAN+rVV10, 0.35 (39%) in optB88-vdW and 0.16 (18%) in RPBE. On average rev-vdW-DF2 put the 7 from the gas 0.56 eV (77%) too low, the 5 splittings on the surface 0.29 eV (31%) too low and the 3 recombinations 0.28 eV (22%) too high. In rev-vdW-DF2, 29 differences between them of over 0.2 eV (0.87 on average) were 58% off, and 86% had the right sign. So rev-vdW-DF2 missed our pass mark (0.2 eV and 25%, with differences under 50% off and 85% right in sign). RPBE met it. Trends between faces are barely tested. No measured case had a halogen, a precursor or a large ligand, or was on Mo or a silicide.", "A random 162 steps were searched again on PET-MAD alone, about three times as hard and from another seed. In rev-vdW-DF2 its top was over 0.1 eV lower (about 14% of a typical barrier) in 24, and that much higher in 11. Only 10 of the lower ones were converged saddles that lead to the products, and those were at most 0.5 eV lower.", "As a test of the program alone, VASP made r²SCAN+rVV10 single points on the same structures for 1099 steps of smaller fragments without spin. Its barriers differed from our DFT code's by a mean 0.004 eV (0.6% of their mean size), and by at most 0.03."], "outcome": "The top is a saddle that was converged on DFT's forces, with a negative curvature along its mode. DFT relaxations from its two sides gave the structures before and after it. Those could stop at 0.05 eV/Å, so either may be a shelf and no true minimum.", "top_above_the_reactants_eV": {"rev-vdW-DF2": 1.7, "r²SCAN+rVV10": 1.61, "optB88-vdW": 1.77, "RPBE": 1.76, "range": "0.16 eV, 9% of their mean size (0.16 eV without RPBE)"}, "reaction_energy_eV": {"rev-vdW-DF2": 0.68, "r²SCAN+rVV10": 0.5, "optB88-vdW": 0.68, "RPBE": 0.81, "range": "0.31 eV, 46% of their mean size (0.18 eV without RPBE)", "signs": "agree"}, "rates": {"about": "By transition-state theory, at kT/h over the highest in free energy of the top and the two sides, with no tunnelling, diffusion or count of equivalent paths. Where two fragments meet, a constant is per site, and is to be multiplied by both coverages. The adsorbate's atoms vibrate harmonically on a rigid slab, with imaginary modes and those under 50 cm⁻¹ raised to that, which understates the entropy of what is loosely bound.", "°C": [200, 300, 400], "forward": {"rev-vdW-DF2_zero_point_change_to_the_top_eV": -0.17, "rev-vdW-DF2_prefactor_over_the_top_at_300_°C_per_s": "1.2e+12", "log10_rate_constant_per_s": {"rev-vdW-DF2": [-4.2, -1.3, 0.7], "r²SCAN+rVV10": [-3.2, -0.5, 1.4], "optB88-vdW": [-5.0, -2.0, 0.1], "RPBE": [-4.9, -1.9, 0.2], "range": [1.8, 1.5, 1.3], "range_without_RPBE": [1.8, 1.5, 1.3]}}, "backward": {"rev-vdW-DF2_zero_point_change_to_the_top_eV": -0.03, "rev-vdW-DF2_prefactor_over_the_top_at_300_°C_per_s": "1.8e+13", "log10_rate_constant_per_s": {"rev-vdW-DF2": [2.7, 4.6, 5.9], "r²SCAN+rVV10": [1.8, 3.8, 5.3], "optB88-vdW": [1.9, 3.9, 5.4], "RPBE": [3.3, 5.1, 6.4], "range": [1.5, 1.3, 1.1], "range_without_RPBE": [0.9, 0.8, 0.6]}}}, "in_rev-vdW-DF2": {"apart": {"CH3O*": "O to 2 Al", "HCHO*": "C to 1 Al; O to 1 Al and 1 Cu", "H*": "H to 1 Al and 1 Cu"}, "along_the_path": {"before": {"eV_against_the_top_on_the_structures_mesh": -1.33, "parting_C1–H4_Å": 1.11, "bonded": "O to 1 Al"}, "top": {"eV_against_the_top_on_the_structures_mesh": 0.0, "parting_C1–H4_Å": 1.88, "bonded": "C to 1 Cu; H to 1 Al and 1 Cu; O to 1 Al"}, "after": {"eV_against_the_top_on_the_structures_mesh": -0.22, "parting_C1–H4_Å": 2.58, "bonded": "C to 1 Cu; H to 1 Al and 1 Cu; O to 1 Al"}}, "at_the_top": {"bonds_to_the_slab_Å": {"C1–Cu(s)": [2.22], "H4–Cu(s)": [1.58], "H4–Al(s)": [1.92], "O5–Al(s)": [1.76]}, "own_bonds_Å": {"C1–H2": 1.1, "C1–H3": 1.1, "C1–O5": 1.35}, "bader_charge_e": -1.13, "bader_charges_e": {"C1": 0.5, "H2": 0.04, "H3": 0.04, "H4": -0.39, "O5": -1.33}, "work_function_eV": {"clean": 4.6, "with_it": 4.53}, "d_band_centre_of_the_bonded_atoms_when_clean_eV": -3.3, "largest_move_of_a_slab_atom_Å": 0.49, "wavenumbers_cm-1": "605i 97 173 224 349 485 589 706 980 1149 1186 1444 1523 2911 3017", "structure_Å": "C1 0.00 0.00 1.77; H2 0.74 -0.13 2.56; H3 -0.82 -0.74 1.82; H4 1.54 -0.05 0.70; O5 -0.37 1.27 1.54; Cu(s) 0.53 -0.85 -0.22; Al(s) 2.44 0.86 -0.73; Al(s) -0.84 1.82 -0.07"}}, "run_times": ["a search for a fragment's poses with the learned potential PET-MAD (77 atoms): 207 s on 16 vCPUs (AMD EPYC).", "a search for a step's saddles with the learned potential PET-MAD (77 atoms): 914 s on 16 vCPUs (Intel Xeon).", "rev-vdW-DF2 search for a saddle and its ends in our DFT code, with the learned potential PET-MAD choosing the steps, 2 runs (77 atoms): 543 to 934 s each on 16 vCPUs (Intel Xeon).", "rev-vdW-DF2 relaxation of a slab in our DFT code (72 atoms): 53 s on 16 vCPUs (Intel Xeon).", "rev-vdW-DF2 single point on a slab in our DFT code, with a search for lower electronic states, 3 runs (72 to 77 atoms): 18 to 512 s each on 16 vCPUs (AMD EPYC, Intel Xeon).", "r²SCAN+rVV10 single point on a slab in our DFT code, with a search for lower electronic states, 2 runs (72 to 77 atoms): 152 to 172 s each on 16 vCPUs (AMD EPYC, Intel Xeon).", "optB88-vdW single point on a slab in our DFT code, with a search for lower electronic states, 2 runs (72 to 77 atoms): 28 to 43 s each on 16 vCPUs (AMD EPYC).", "RPBE single point on a slab in our DFT code, with a search for lower electronic states, 2 runs (72 to 77 atoms): 21 to 37 s each on 16 vCPUs (AMD EPYC).", "searches for saddles and their ends with a learned potential, and not DFT (77 atoms): 9 s on one shared H100.", "rev-vdW-DF2 force constants of an adsorbate by finite differences in our DFT code (77 atoms): 912 s on 16 vCPUs (Intel Xeon)."]}